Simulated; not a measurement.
{"formula": "Al3CrO6", "space_group": "Pc", "property": "orbital make-up of the electronic states", "method": {"name": "r²SCAN+U (U = 1 eV on Cr), with Löwdin's projections of the states", "program": "our DFT code", "known_error": "In our tests on eleven compounds of Cr to Ni, VASP's U, which acts on other orbitals than our DFT code's, gave the d states 1 to 9 points more of the valence edge, in one made the lowest empty state another band's, and moved the d states' centre up by up to 0.4 eV and the anion's p down by up to 0.6 in the five where those were compared, while another choice of orbitals often changes a share by 10 to 60% of itself."}, "notes": ["Our DFT code projects the states on free atoms' orbitals, made orthogonal by Löwdin's method, and our own script averages over energy, so counts and shares are approximate.", "A shell's centre is the mean energy of the middle 80% of its filled states, over all its element's atoms, and its marks are the means around their 10% and 90% points. Its count includes its share of the bonds, so a formally empty shell has one too.", "What a shell has below the lowest energy that is counted, as in the 2s bands of N, O and F, is left out, so its count can be short.", "Energies are from the valence-band top, and states are counted down to −12 eV. A shell may have gaps between its marks, so its centre is a mean and needn't be a level. Weight in a distant band can pull a mark far out, and the centre too.", "The U lowers the filled states of the shell that it acts on and raises the empty ones, so these figures depend on its size.", "The shares of the highest filled and the lowest empty state are means over any states that are degenerate with them. Those within 0.3 eV can differ, since a flatter band nearby can outweigh that state.", "The rest of the states lies in shells that aren't named, such as most elements' outer s, or in no orbital, as between the atoms. Most metals' empty p shells aren't projected on, so their neighbours' counts and shares take in part of that weight.", "The remaining notes are on the crystal's structure and ground state.", "In our tests on oxides, the gap in r²SCAN with a U missed measured ones by 0.5 eV on average, and was about as often too wide as too narrow.", "r²SCAN+U can choose the wrong magnetic order, or give one to a crystal that really has none."], "values": {"filled_shells": {"Al 3p": {"electrons_per_atom": 0.7, "centre_eV": -4.82, "lower_mark_eV": -6.7, "upper_mark_eV": -2.4}, "Cr 3d": {"electrons_per_atom": 4.1, "centre_eV": -1.99, "lower_mark_eV": -5.8, "upper_mark_eV": -0.1}, "O 2p": {"electrons_per_atom": 5.1, "centre_eV": -3.61, "lower_mark_eV": -6.5, "upper_mark_eV": -1.6}}, "shares_within_0.3_eV_of_the_valence_band_top_percent": {"Cr 3d": 66, "O 2p": 30, "Al 3p": 2, "the rest": 3}, "shares_within_0.3_eV_of_the_conduction_band_bottom_percent": {"Cr 3d": 69, "O 2p": 20, "Al 3p": 1, "the rest": 10}, "shares_of_the_highest_filled_state_percent": {"Cr 3d": 64, "O 2p": 31, "Al 3p": 2, "the rest": 3}, "shares_of_the_lowest_empty_state_percent": {"Cr 3d": 71, "O 2p": 17, "Al 3p": 1, "the rest": 11}}, "structure": {"cell": {"a": 5.186, "b": 4.821, "c": 7.096, "beta": 95.73}, "sites": [["Al", "2a", 0, 0.0016, 0], ["Al", "2a", 0.09, 0.4976, 0.7058], ["Al", "2a", 0.4932, 0.4983, 0.5025], ["Cr", "2a", 0.595, 0.0019, 0.2031], ["O", "2a", 0.141, 0.3429, 0.9496], ["O", "2a", 0.2842, 0.1994, 0.5972], ["O", "2a", 0.442, 0.3623, 0.2573], ["O", "2a", 0.6478, 0.1643, 0.9551], ["O", "2a", 0.7945, 0.3099, 0.599], ["O", "2a", 0.9555, 0.154, 0.2581]], "relaxed_in": "r²SCAN+U (U = 1 eV on Cr)", "starting_structure": "a calculated one from the Materials Project"}, "ground_state": {"method": "r²SCAN+U", "program": "our DFT code", "energy_above_hull_meV_per_atom": 17, "magnetic_order": "antiferromagnetic"}, "run_times": {"this_property": ["Our DFT code, r²SCAN+U single point with density of states (40 atoms, 4×4×4 k-mesh, 8×8×8 k-mesh for the density of states, spin-polarised): 2.4 min on 16 vCPUs (AMD EPYC)."]}}